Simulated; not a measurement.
{"material": "amorphous SiO₂/largely crystalline HfO₂ with an oxide layer of 75% Sc and 25% Ti", "family": "dipole layers between amorphous silica and largely crystalline hafnia", "design": {"dopant": "Ti", "codopant": "Sc", "share": 75}, "added_cations_1e14_per_cm2": {"Sc": 5.44, "Ti": 1.81}, "method": "Learned potentials made this structure. NEP89 quenched the two films, and PET-MAD relaxed them, and then, with every mass set to 25 u, melted the middle of the stack at 5000 K, held it at 3200 K for 4.5 ps, cooled it to 1400 K in 9 ps and then to 100 K, and relaxed it. r²SCAN at 500 eV (PAW, Γ point, dipole correction) then relaxed it for up to 12 steps, towards 0.12 eV/Å. Atoms tagged 0 stayed where the potentials put them, and those tagged 2 moved as one body. The undoped stacks' and crystalline oxides' values were calculated beforehand in the DFT code, with the same PAW files. A threshold shift is the vacuum step of a blank, which is the same stack with a layer of HfO₂, less this stack's.", "check_against_measurements": "This method missed its check: for six elements, differences between mean shifts were 0.32 V off, where 0.25 was allowed and predicting no change gives 0.44. That supports a large change's direction, and not its size. The other quantities are unchecked. Measured with Sc alone, in other stacks: −0.05 V for a whole film of its oxide, with fixed charge taken out (Adachi et al., ECS Transactions 11(4), 157, 2007). Measured with Ti alone, in other stacks: about +0.25 V for 1 nm of its oxide (Maeng et al., Applied Physics Letters 96, 082905, 2010).", "limits": "There is no silicon channel, gate metal or fixed charge, and the layer was put at the interface by hand. The potentials have no explicit long-range electrostatics. PET-MAD's energies favour large dipoles more than r²SCAN's do, so it probably exaggerates differences between layers. The slab's free faces can set its gap. The melt's height is fixed by an assumed volume for each oxide, which the added thickness mostly repeats.", "note": "This is one small glass. Its step scatters from glass to glass by 0.6 to 1.2 V, depending on the layer, so only the mean of many is a prediction. A state's shares are as the DFT code divides it among the atoms, and another division would give other shares.", "zero_of_the_shifts": "The blank only adds HfO₂ to HfO₂, which should shift nothing, yet its vacuum step lies 0.26 ± 0.05 V from that of the stack with no layer, for an unknown cause. So the zero of these shifts is unsure by about that much, and those from the blank were mostly more negative than the measured ones. This layer's mean shift is negative from the blank and positive from the stack with no layer, so the calculation doesn't show which way it moves a threshold.", "threshold_shift_of_all_cells_V": {"mean": -0.134, "standard_error": 0.06, "cells": 128, "mean_from_the_stack_with_no_layer": 0.131}, "r2SCAN": {"vacuum_step_hafnia_less_silica_eV": -1.031, "slab_gap_eV": 3.67, "highest_filled_state_shares": {"O": 0.94, "Si": 0.04, "Hf": 0.0, "Sc": 0.02, "Ti": 0.0}, "lowest_empty_state_shares": {"O": 0.2, "Si": 0.02, "Hf": 0.0, "Sc": 0.01, "Ti": 0.78}, "threshold_shift_V": 0.577, "largest_force_left_eV_per_angstrom": 0.104, "dopants": {"Sc": {"effective_coordination_number": 4.52, "oxygen_bond_angstrom": 2.058, "share_of_its_oxygens_on_Si": 0.56, "share_of_its_oxygens_on_Hf": 0.52}, "Ti": {"effective_coordination_number": 3.84, "oxygen_bond_angstrom": 1.853, "share_of_its_oxygens_on_Si": 0.44, "share_of_its_oxygens_on_Hf": 0.44}}, "Si_O_Si_bridges": 38, "oxygens_on_one_Si": 20, "O_O_bonds": 0}, "structure_from_the_learned_potentials": {"cell_angstrom": [10.5, 10.5, 29.0], "elements": "O O Si Si Si O O O Si O O Si O O Si O Si O Si Si O O O O O Si O Si O O O O Si O Si Si O O Si O O O O Si O O O O O O Si O O Si O O O O O O Si O Si O Si Si O O O Si Si O O O O O O O Hf O O Hf O Hf O Hf Hf O Hf O Hf Hf O O Hf O O O Hf O O O O O O Hf O O Hf O O Hf O O Hf O Hf O Hf O Hf Hf Hf O Hf O Hf O O O Hf O O O O O O O O O Hf O O Hf O Sc O O O O Sc O O O Sc Sc Ti Ti O Sc O O O O Sc", "tags": "111000111001100110111010000111100000001000100111101011110011111010111000221111211121221112211211222122211221112111112111122122111212121122111112111111111111111111111", "positions_angstrom": [[8.515, 0.759, 13.468], [1.199, 0.335, 10.321], [9.984, 7.223, 14.191], [5.177, 0.056, 6.89], [10.236, 8.836, 7.276], [8.065, 0.122, 8.59], [0.936, 4.129, 15.264], [3.028, 7.699, 13.753], [6.427, 3.297, 11.876], [1.141, 4.42, 7.67], [4.697, 5.555, 5.71], [0.396, 3.47, 11.25], [10.229, 2.243, 12.075], [2.021, 5.082, 5.305], [1.091, 3.98, 6.104], [0.407, 8.541, 11.112], [8.86, 1.365, 12.026], [6.965, 6.523, 6.853], [10.435, 9.874, 10.297], [4.949, 4.905, 9.551], [1.13, 6.318, 9.468], [5.476, 10.496, 8.453], [8.237, 6.673, 9.347], [4.266, 1.364, 6.491], [8.49, 2.088, 6.861], [3.159, 6.142, 5.836], [2.283, 10.496, 5.52], [6.688, 10.262, 9.495], [4.145, 7.801, 16.126], [1.155, 2.866, 9.927], [5.556, 6.355, 10.054], [9.384, 10.019, 6.48], [2.674, 8.983, 6.034], [4.204, 9.258, 6.611], [2.622, 1.268, 6.504], [8.585, 3.684, 6.517], [8.774, 4.814, 7.697], [2.877, 6.382, 7.423], [2.046, 1.518, 9.628], [6.706, 0.15, 6.284], [2.934, 7.616, 5.152], [1.292, 8.655, 6.865], [1.465, 4.17, 12.276], [8.154, 0.487, 7.012], [1.854, 2.555, 5.925], [9.16, 0.113, 10.983], [3.33, 4.863, 9.423], [6.782, 8.674, 9.831], [5.622, 3.834, 10.564], [9.471, 7.399, 7.084], [5.706, 10.447, 15.832], [7.084, 4.106, 5.926], [7.549, 6.952, 11.765], [1.859, 0.371, 14.374], [6.19, 0.427, 10.86], [5.533, 4.05, 15.681], [10.009, 3.853, 5.671], [5.543, 4.683, 8.073], [4.917, 9.723, 14.554], [2.484, 9.745, 15.4], [6.926, 7.169, 10.269], [8.735, 6.206, 13.936], [3.648, 8.727, 14.883], [2.164, 1.002, 8.063], [7.304, 6.09, 13.164], [2.068, 5.464, 8.486], [9.846, 4.641, 10.914], [3.466, 1.631, 10.337], [5.335, 2.441, 12.756], [8.352, 6.4, 7.716], [6.032, 5.204, 6.6], [10.206, 9.215, 8.857], [9.451, 3.317, 22.204], [1.945, 10.178, 21.585], [2.614, 10.206, 18.602], [3.669, 4.774, 13.915], [2.167, 6.99, 18.079], [7.587, 7.162, 18.434], [3.388, 8.578, 22.033], [10.152, 5.2, 20.223], [1.149, 9.942, 13.245], [8.597, 5.217, 18.498], [10.029, 8.661, 23.848], [5.796, 3.534, 20.644], [1.976, 1.583, 23.51], [3.156, 1.541, 21.847], [6.08, 7.158, 19.794], [5.017, 5.626, 20.9], [3.752, 1.413, 18.351], [4.205, 3.36, 22.0], [8.762, 1.398, 21.999], [0.867, 0.044, 19.795], [0.249, 8.714, 19.572], [6.886, 4.734, 22.744], [6.076, 10.437, 20.844], [6.919, 2.36, 18.108], [9.842, 7.011, 21.962], [7.288, 7.724, 23.775], [6.013, 6.598, 22.823], [3.337, 9.456, 11.699], [9.956, 10.152, 21.708], [1.58, 3.533, 21.71], [2.056, 8.629, 23.664], [6.924, 2.12, 21.438], [5.481, 9.017, 19.22], [0.702, 6.904, 23.423], [1.799, 6.793, 21.725], [2.275, 1.848, 19.948], [3.509, 5.09, 18.396], [2.364, 5.122, 20.037], [1.968, 5.008, 23.733], [1.034, 2.522, 16.538], [2.976, 2.186, 16.59], [7.73, 2.423, 11.506], [3.766, 8.544, 18.181], [10.107, 6.484, 17.941], [8.795, 5.221, 21.964], [9.409, 8.535, 14.96], [0.681, 3.388, 19.756], [3.003, 1.352, 13.783], [1.011, 6.938, 19.767], [3.099, 5.154, 22.024], [0.588, 3.366, 23.404], [7.807, 4.664, 16.777], [8.458, 8.521, 22.37], [9.971, 1.401, 23.692], [4.73, 5.796, 15.259], [7.391, 4.717, 20.045], [0.608, 1.064, 15.154], [7.455, 10.314, 22.368], [1.718, 5.272, 13.816], [9.992, 5.192, 23.745], [7.74, 0.22, 19.72], [5.472, 8.369, 21.586], [7.524, 6.983, 21.303], [3.077, 8.089, 20.109], [4.017, 6.744, 23.085], [4.383, 0.002, 22.271], [0.509, 1.385, 18.111], [9.26, 10.094, 17.418], [8.756, 1.362, 18.387], [4.828, 1.346, 20.099], [4.532, 3.468, 18.857], [0.763, 10.251, 23.298], [9.99, 1.646, 20.282], [9.056, 0.205, 15.216], [7.133, 9.713, 16.035], [4.723, 10.414, 17.176], [5.864, 1.544, 15.495], [0.453, 6.869, 12.824], [10.171, 6.518, 10.687], [9.504, 3.396, 18.484], [8.666, 1.964, 16.253], [3.127, 5.311, 16.428], [4.442, 0.733, 11.708], [1.084, 5.758, 16.806], [7.084, 3.013, 16.47], [1.946, 8.649, 12.297], [4.826, 6.585, 18.31], [4.378, 2.691, 14.528], [6.145, 6.654, 14.118], [1.508, 4.034, 17.989], [0.676, 6.678, 15.154], [6.945, 4.565, 12.765], [8.453, 8.417, 17.049]]}, "structure_after_r2SCAN": {"cell_angstrom": [10.5, 10.5, 29.0], "elements": "O O Si Si Si O O O Si O O Si O O Si O Si O Si Si O O O O O Si O Si O O O O Si O Si Si O O Si O O O O Si O O O O O O Si O O Si O O O O O O Si O Si O Si Si O O O Si Si O O O O O O O Hf O O Hf O Hf O Hf Hf O Hf O Hf Hf O O Hf O O O Hf O O O O O O Hf O O Hf O O Hf O O Hf O Hf O Hf O Hf Hf Hf O Hf O Hf O O O Hf O O O O O O O O O Hf O O Hf O Sc O O O O Sc O O O Sc Sc Ti Ti O Sc O O O O Sc", "tags": "111000111001100110111010000111100000001000100111101011110011111010111000221111211121221112211211222122211221112111112111122122111212121122111112111111111111111111111", "positions_angstrom": [[8.599, 0.653, 13.43], [1.264, 0.234, 10.34], [10.264, 6.932, 14.069], [5.177, 0.056, 6.89], [10.236, 8.836, 7.276], [8.065, 0.122, 8.59], [1.445, 3.843, 15.184], [3.195, 7.519, 13.606], [6.457, 3.216, 11.826], [1.141, 4.42, 7.67], [4.697, 5.555, 5.71], [0.462, 3.376, 11.234], [10.274, 2.183, 12.085], [2.021, 5.082, 5.305], [1.091, 3.98, 6.104], [0.376, 8.475, 11.137], [8.904, 1.311, 12.003], [6.965, 6.523, 6.853], [10.468, 9.817, 10.309], [4.958, 4.864, 9.56], [1.145, 6.334, 9.459], [5.476, 10.496, 8.453], [8.251, 6.644, 9.34], [4.266, 1.364, 6.491], [8.49, 2.088, 6.861], [3.159, 6.142, 5.836], [2.283, 10.496, 5.52], [6.692, 10.232, 9.485], [4.411, 7.52, 15.958], [1.139, 2.765, 9.882], [5.598, 6.291, 10.108], [9.384, 10.019, 6.48], [2.674, 8.983, 6.034], [4.204, 9.258, 6.611], [2.622, 1.268, 6.504], [8.585, 3.684, 6.517], [8.774, 4.814, 7.697], [2.877, 6.382, 7.423], [2.072, 1.444, 9.637], [6.706, 0.15, 6.284], [2.934, 7.616, 5.152], [1.292, 8.655, 6.865], [1.65, 3.967, 12.194], [8.154, 0.487, 7.012], [1.854, 2.555, 5.925], [9.197, 0.077, 10.955], [3.333, 4.863, 9.431], [6.782, 8.631, 9.794], [5.617, 3.741, 10.528], [9.471, 7.399, 7.084], [5.98, 10.169, 15.648], [7.084, 4.106, 5.926], [7.654, 6.926, 11.737], [2.111, 0.133, 14.329], [6.217, 0.364, 10.867], [5.908, 3.775, 15.599], [10.009, 3.853, 5.671], [5.543, 4.683, 8.073], [5.146, 9.471, 14.395], [2.751, 9.498, 15.33], [6.955, 7.14, 10.27], [9.026, 5.937, 13.704], [3.882, 8.474, 14.748], [2.164, 1.002, 8.063], [7.517, 5.979, 13.088], [2.068, 5.464, 8.486], [9.95, 4.587, 10.943], [3.482, 1.575, 10.359], [5.433, 2.338, 12.746], [8.352, 6.4, 7.716], [6.032, 5.204, 6.6], [10.206, 9.215, 8.857], [9.973, 2.982, 22.063], [2.467, 9.843, 21.444], [3.103, 9.863, 18.56], [3.989, 4.632, 13.835], [2.668, 6.685, 17.977], [8.109, 6.769, 18.254], [3.91, 8.243, 21.893], [10.625, 4.792, 20.12], [1.312, 9.726, 13.24], [9.098, 4.832, 18.328], [10.552, 8.326, 23.708], [6.316, 3.152, 20.458], [2.498, 1.248, 23.369], [3.679, 1.206, 21.706], [6.586, 6.841, 19.624], [5.54, 5.275, 20.701], [4.164, 1.102, 18.21], [4.727, 3.025, 21.859], [9.284, 1.063, 21.859], [1.34, -0.294, 19.662], [0.765, 8.37, 19.442], [7.408, 4.399, 22.604], [6.58, 10.112, 20.711], [7.411, 2.13, 18.1], [10.364, 6.676, 21.822], [7.81, 7.389, 23.634], [6.535, 6.263, 22.683], [3.426, 9.311, 11.594], [10.478, 9.818, 21.568], [2.102, 3.198, 21.57], [2.579, 8.294, 23.523], [7.421, 1.754, 21.301], [6.024, 8.696, 19.048], [1.224, 6.569, 23.283], [2.321, 6.458, 21.584], [2.747, 1.533, 19.803], [4.028, 4.788, 18.316], [2.854, 4.798, 19.929], [2.49, 4.673, 23.592], [1.298, 2.282, 16.533], [3.294, 1.851, 16.498], [7.782, 2.367, 11.467], [4.236, 8.23, 18.058], [10.685, 6.027, 17.94], [9.317, 4.886, 21.824], [9.673, 8.233, 14.832], [1.219, 3.094, 19.655], [3.257, 1.083, 13.692], [1.476, 6.582, 19.636], [3.621, 4.819, 21.884], [1.11, 3.031, 23.264], [8.248, 4.321, 16.624], [8.98, 8.186, 22.229], [10.494, 1.066, 23.551], [5.113, 5.537, 15.186], [7.967, 4.295, 19.903], [0.883, 0.872, 15.086], [7.977, 9.979, 22.227], [2.041, 5.065, 13.684], [10.514, 4.857, 23.604], [8.263, -0.123, 19.599], [5.994, 8.034, 21.446], [8.04, 6.648, 21.143], [3.662, 7.732, 19.987], [4.54, 6.409, 22.944], [4.905, -0.333, 22.131], [0.926, 0.853, 17.94], [9.526, 9.77, 17.194], [9.21, 1.008, 18.234], [5.309, 1.017, 19.959], [5.0, 3.125, 18.698], [1.286, 9.916, 23.157], [10.45, 1.387, 20.11], [9.381, -0.057, 15.029], [7.402, 9.432, 15.797], [5.086, 10.069, 17.04], [6.112, 1.281, 15.43], [0.747, 6.698, 12.715], [10.188, 6.47, 10.686], [10.202, 3.056, 18.062], [8.952, 1.626, 16.136], [3.603, 4.98, 16.378], [4.456, 0.65, 11.724], [1.602, 5.456, 16.692], [7.434, 2.71, 16.397], [2.055, 8.472, 12.19], [5.362, 6.282, 18.096], [4.584, 2.457, 14.593], [6.528, 6.578, 14.198], [2.081, 3.711, 17.912], [0.886, 6.304, 15.061], [6.977, 4.522, 12.665], [8.64, 8.158, 16.795]]}, "run_times": ["melt and quench of 2 cells with the learned potential PET-MAD, 64 runs (165 atoms): 2,443 to 5,454 s each on 4 vCPUs (AMD EPYC, Intel Xeon).", "r²SCAN relaxation, 128 runs (165 atoms): 82 to 1,142 s each on 16 vCPUs (AMD EPYC, Intel Xeon).", "HSE06 single point, 4 runs (165 atoms): 401 to 666 s each on 16 vCPUs (AMD EPYC)."]}